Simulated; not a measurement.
{"material": "amorphous SiTiO₄ on 4H-SiC", "family": "amorphous insulators on GaN and silicon carbide", "design": {"channel": "4H-SiC", "host": "Si", "guest": "Ti", "share": 0.5, "nitrogen": 0}, "what": "one cell of amorphous SiTiO₄", "formula": "Ti18O72Si18", "method": "Quenched from the melt with the learned potential PET-MAD, which also gave the vibrations, and relaxed with its cell in r²SCAN (our DFT code). The gap with vibrations is from one snapshot, so its difference from the gap at rest is noisy. A gap is at Γ. It passes over one filled level for every 20 anions, and up to as many empty ones that are spread over fewer than ten atoms. The optical permittivity is from r²SCAN in VASP.", "check_against_measurements": {"summary": "Barriers for holes were compared with 18 photoemission values from three groups, mostly of simple oxides on GaN. A change of insulator within one group's values was 0.63 eV off, against 1.03 eV for predicting no change, but among the metal oxides alone it was hardly better than predicting no change. Barriers for electrons failed the same check (1.6 eV off, no better than no change), and oxynitrides, the interface's own dipole and the other properties are unchecked.", "properties": {"barrier for holes": {"bar": "missed, with an error in a change of 0.63 eV, where 0.5 was allowed and predicting no change gives 1.03", "least_change_taken_as_resolved": "0.65 eV"}}, "failed": {"barrier for electrons": "an error in a change of 1.63 eV, against a bar of 0.50 and 1.60 for predicting no change"}}, "caveats": ["The hybrid's gaps of these glasses can miss those of real films by about 2 eV either way. Silica's is 9.9 eV against a measured 8.9 (Afanas'ev and Stesmans, 2000), and MgO's barriers on GaN are 2.3 eV for holes and 0.1 for electrons, against a measured 1.2 and 2.8 (Supardan and colleagues, 2019)."], "caution": "Some of these results are doubtful; see the notes after them.", "quench_ps": 13.8, "partly_crystallised": false, "density_g_cm3": 2.407, "optical_permittivity_zz": 2.883, "gap_ev": {"r2scan": 3.877, "hse06": 5.053, "dielectric_dependent_pbe0": 6.827, "dielectric_dependent_pbe0_with_vibrations": 6.41}, "cations": {"Si": {"anions_around": 4.0, "median_bond_angstrom": 1.619}, "Ti": {"anions_around": 4.556, "median_bond_angstrom": 1.829}}, "largest_force_left_ev_angstrom": 0.017, "structure_from_learned_potential": {"lattice_angstrom": [[12.063, 0.0, 0.0], [0.0, 12.063, 0.0], [0.0, 0.0, 12.063]], "sites_fractional": [["Ti", 0.3511, 0.0487, 0.5432], ["O", 0.7005, 0.0807, 0.9366], ["O", 0.2456, 0.2174, 0.0082], ["Ti", 0.9937, 0.8678, 0.3021], ["Si", 0.3367, 0.9034, 0.996], ["Ti", 0.5857, 0.4234, 0.6588], ["O", 0.9096, 0.2666, 0.29], ["Ti", 0.9974, 0.7234, 0.0457], ["Si", 0.2273, 0.5751, 0.0819], ["O", 0.6618, 0.9702, 0.5476], ["Si", 0.7873, 0.5638, 0.1246], ["O", 0.974, 0.7231, 0.8936], ["O", 0.3428, 0.8949, 0.507], ["Si", 0.9797, 0.4111, 0.8175], ["Si", 0.8055, 0.0619, 0.0159], ["Si", 0.653, 0.0143, 0.8294], ["Ti", 0.0545, 0.6622, 0.7864], ["O", 0.6779, 0.2724, 0.1951], ["Si", 0.4531, 0.6912, 0.0373], ["O", 0.7123, 0.3711, 0.5936], ["O", 0.5971, 0.7228, 0.6803], ["O", 0.7498, 0.7068, 0.8095], ["O", 0.6991, 0.0159, 0.3116], ["Ti", 0.0178, 0.1463, 0.1881], ["O", 0.0752, 0.2703, 0.4778], ["O", 0.9248, 0.0281, 0.2557], ["Si", 0.3664, 0.1647, 0.9823], ["O", 0.0632, 0.5179, 0.8148], ["O", 0.5237, 0.8481, 0.3858], ["O", 0.6498, 0.3475, 0.9749], ["O", 0.8397, 0.4393, 0.1334], ["O", 0.7532, 0.9841, 0.7455], ["O", 0.8512, 0.1723, 0.082], ["O", 0.843, 0.8459, 0.2785], ["Ti", 0.8221, 0.2957, 0.1694], ["O", 0.1057, 0.9697, 0.8724], ["O", 0.5256, 0.5553, 0.3494], ["O", 0.528, 0.4462, 0.1598], ["O", 0.0369, 0.2852, 0.1181], ["Si", 0.7327, 0.7016, 0.6733], ["O", 0.5134, 0.6608, 0.1529], ["O", 0.8777, 0.9968, 0.5709], ["O", 0.3406, 0.6189, 0.0261], ["O", 0.9377, 0.3932, 0.6904], ["Ti", 0.2055, 0.8287, 0.2228], ["O", 0.2353, 0.6033, 0.2146], ["O", 0.063, 0.7541, 0.2316], ["O", 0.1183, 0.1676, 0.2967], ["O", 0.7747, 0.5892, 0.615], ["Si", 0.7675, 0.9393, 0.6207], ["O", 0.7698, 0.973, 0.1096], ["O", 0.8849, 0.6533, 0.1168], ["Si", 0.0, 0.957, 0.5418], ["O", 0.2383, 0.878, 0.0853], ["O", 0.5963, 0.8965, 0.8627], ["Ti", 0.999, 0.3563, 0.3831], ["O", 0.0707, 0.9004, 0.6402], ["O", 0.1517, 0.6637, 0.4642], ["O", 0.0036, 0.8446, 0.4599], ["O", 0.4362, 0.8241, 0.0398], ["O", 0.7, 0.5767, 0.2258], ["O", 0.0529, 0.3192, 0.8817], ["Si", 0.8002, 0.9678, 0.2403], ["O", 0.0044, 0.8721, 0.0552], ["O", 0.0552, 0.0567, 0.4777], ["O", 0.1711, 0.7431, 0.7179], ["O", 0.5204, 0.3089, 0.7232], ["O", 0.1276, 0.6501, 0.032], ["Ti", 0.7184, 0.4637, 0.9063], ["Ti", 0.201, 0.5628, 0.3586], ["Ti", 0.1351, 0.3173, 0.0115], ["Ti", 0.5697, 0.317, 0.0977], ["O", 0.3919, 0.1925, 0.8541], ["O", 0.4121, 0.6875, 0.4815], ["Si", 0.1305, 0.1556, 0.4307], ["Ti", 0.0916, 0.7477, 0.5743], ["O", 0.9017, 0.438, 0.4593], ["Si", 0.0291, 0.9821, 0.98], ["O", 0.8641, 0.4348, 0.8833], ["Si", 0.5659, 0.56, 0.223], ["O", 0.3712, 0.0327, 0.004], ["O", 0.5687, 0.0975, 0.7715], ["O", 0.0737, 0.0701, 0.0732], ["Si", 0.4716, 0.1857, 0.7472], ["O", 0.2014, 0.4477, 0.051], ["O", 0.4109, 0.15, 0.6362], ["Si", 0.3999, 0.8083, 0.423], ["O", 0.4975, 0.4971, 0.5592], ["O", 0.7158, 0.5702, 0.0104], ["O", 0.9922, 0.6657, 0.6461], ["O", 0.2548, 0.1343, 0.467], ["O", 0.3216, 0.7966, 0.3126], ["O", 0.475, 0.0627, 0.4442], ["O", 0.3243, 0.5025, 0.4177], ["Ti", 0.8372, 0.4526, 0.5934], ["O", 0.6407, 0.4933, 0.7818], ["O", 0.1323, 0.9387, 0.2858], ["O", 0.0985, 0.4575, 0.3346], ["Ti", 0.1982, 0.9084, 0.7653], ["Ti", 0.5904, 0.9792, 0.4156], ["Si", 0.4423, 0.5599, 0.4546], ["O", 0.3036, 0.8695, 0.871], ["O", 0.458, 0.224, 0.0622], ["O", 0.7917, 0.8067, 0.6151], ["O", 0.9073, 0.0227, 0.9393], ["O", 0.2666, 0.9987, 0.6797], ["O", 0.5243, 0.6661, 0.9261], ["Ti", 0.605, 0.7496, 0.8308]]}, "structure_after_r2scan": {"lattice_angstrom": [[12.318, -0.07, -0.024], [-0.07, 12.121, 0.033], [-0.024, 0.033, 11.642]], "sites_fractional": [["Ti", 0.3502, 0.0519, 0.5454], ["O", 0.7039, 0.0921, 0.9258], ["O", 0.2533, 0.2253, 0.0025], ["Ti", 0.9909, 0.8663, 0.2874], ["Si", 0.3353, 0.9058, 0.9974], ["Ti", 0.589, 0.416, 0.6501], ["O", 0.9168, 0.2645, 0.2905], ["Ti", 0.9937, 0.7294, 0.0474], ["Si", 0.2202, 0.5879, 0.0613], ["O", 0.6648, 0.9475, 0.5435], ["Si", 0.7837, 0.5627, 0.1233], ["O", 0.9659, 0.739, 0.8909], ["O", 0.3439, 0.8997, 0.5081], ["Si", 0.9654, 0.4001, 0.8236], ["Si", 0.8055, 0.0731, 0.0104], ["Si", 0.6606, 0.0135, 0.8215], ["Ti", 0.0574, 0.6608, 0.8098], ["O", 0.6758, 0.2667, 0.2176], ["Si", 0.4495, 0.695, 0.0305], ["O", 0.7105, 0.3773, 0.5717], ["O", 0.6141, 0.723, 0.6759], ["O", 0.7572, 0.7023, 0.8162], ["O", 0.7019, 0.0185, 0.315], ["Ti", 0.0162, 0.1538, 0.1867], ["O", 0.0817, 0.2698, 0.4805], ["O", 0.9246, 0.0309, 0.255], ["Si", 0.3709, 0.1664, 0.9995], ["O", 0.0275, 0.5185, 0.8375], ["O", 0.5137, 0.8542, 0.3747], ["O", 0.6369, 0.3343, 0.9905], ["O", 0.8313, 0.4398, 0.1496], ["O", 0.7615, 0.99, 0.7373], ["O", 0.8508, 0.1833, 0.0798], ["O", 0.8408, 0.8487, 0.2717], ["Ti", 0.8136, 0.2949, 0.1812], ["O", 0.0985, 0.9619, 0.8739], ["O", 0.5338, 0.5727, 0.3599], ["O", 0.5328, 0.4475, 0.176], ["O", 0.0503, 0.2915, 0.1187], ["Si", 0.7465, 0.7002, 0.6749], ["O", 0.5034, 0.6591, 0.1514], ["O", 0.8789, 0.9948, 0.5525], ["O", 0.3356, 0.6288, 0.0105], ["O", 0.9273, 0.3891, 0.69], ["Ti", 0.2026, 0.8127, 0.2225], ["O", 0.2194, 0.6223, 0.1977], ["O", 0.0542, 0.7468, 0.2187], ["O", 0.1183, 0.1633, 0.2958], ["O", 0.7859, 0.5894, 0.6133], ["Si", 0.7759, 0.9346, 0.613], ["O", 0.7676, 0.9843, 0.1061], ["O", 0.8827, 0.649, 0.1072], ["Si", 0.0007, 0.9525, 0.5361], ["O", 0.2373, 0.8648, 0.0826], ["O", 0.6147, 0.8944, 0.8651], ["Ti", 0.0105, 0.3576, 0.381], ["O", 0.0575, 0.8913, 0.6443], ["O", 0.1491, 0.6627, 0.4626], ["O", 0.0047, 0.8434, 0.4503], ["O", 0.4356, 0.8276, 0.0352], ["O", 0.6969, 0.5916, 0.222], ["O", 0.0525, 0.314, 0.8756], ["Si", 0.8008, 0.9727, 0.2406], ["O", 0.9919, 0.8792, 0.0635], ["O", 0.068, 0.0539, 0.4869], ["O", 0.17, 0.7429, 0.7242], ["O", 0.5373, 0.2939, 0.7154], ["O", 0.1238, 0.6591, 0.9967], ["Ti", 0.7114, 0.4402, 0.9093], ["Ti", 0.2036, 0.5719, 0.3532], ["Ti", 0.1412, 0.3211, 0.0045], ["Ti", 0.5644, 0.3127, 0.1225], ["O", 0.425, 0.1926, 0.8764], ["O", 0.4187, 0.6957, 0.4983], ["Si", 0.136, 0.1552, 0.4341], ["Ti", 0.0878, 0.7423, 0.5821], ["O", 0.9123, 0.44, 0.4517], ["Si", 0.0212, 0.9854, 0.9797], ["O", 0.8508, 0.3967, 0.8937], ["Si", 0.5664, 0.5685, 0.2271], ["O", 0.3628, 0.0345, 0.0212], ["O", 0.5677, 0.0806, 0.7566], ["O", 0.0703, 0.0757, 0.0691], ["Si", 0.4796, 0.1778, 0.7524], ["O", 0.1978, 0.459, 0.0364], ["O", 0.3945, 0.1496, 0.6541], ["Si", 0.3983, 0.8098, 0.4268], ["O", 0.4909, 0.4963, 0.5658], ["O", 0.716, 0.5563, 0.0036], ["O", 0.9981, 0.6565, 0.6578], ["O", 0.2617, 0.1395, 0.4606], ["O", 0.314, 0.7809, 0.3212], ["O", 0.4829, 0.0658, 0.4584], ["O", 0.33, 0.5197, 0.4082], ["Ti", 0.8373, 0.452, 0.5849], ["O", 0.6462, 0.4822, 0.7771], ["O", 0.1318, 0.9268, 0.28], ["O", 0.1114, 0.4574, 0.3319], ["Ti", 0.1915, 0.908, 0.7633], ["Ti", 0.5886, 0.9783, 0.4148], ["Si", 0.4441, 0.5704, 0.461], ["O", 0.3046, 0.883, 0.8653], ["O", 0.4498, 0.2208, 0.0978], ["O", 0.8091, 0.8052, 0.6194], ["O", 0.9052, 0.0305, 0.9341], ["O", 0.2469, 0.0013, 0.669], ["O", 0.5257, 0.6666, 0.9221], ["Ti", 0.6166, 0.7478, 0.8316]]}, "notes_on_the_results": {"known_limit": "Against 12 measured cases on GaN and SiC, ten of this method's conduction edges were within about 0.8 eV, as often high as low. MgO's was about 3 eV too low, and that of an oxide of Al and Ti 1.5 eV too high. So a change in the barrier for electrons between insulators was no better than predicting none. "}, "run_times": ["r²SCAN and HSE06 on the channel's crystal in our DFT code (8 atoms): 8 s on 16 vCPUs (Intel Xeon).", "melt, quench and vibrations of the glass with PET-MAD, 6 runs (108 atoms): 1,523 to 1,794 s each on 4 vCPUs (AMD EPYC).", "r²SCAN relaxation of the glass in our DFT code, 6 runs (108 atoms): 120 to 545 s each on 16 vCPUs (AMD EPYC, Intel Xeon).", "levels of the glass in our DFT code, once with HSE06 and twice with dielectric-dependent PBE0, 6 runs (108 atoms): 301 to 599 s each on 16 vCPUs (AMD EPYC, Intel Xeon).", "melt and quench of the insulator on the channel with PET-MAD, 10 runs (282 atoms): 758 to 1,489 s each on 16 vCPUs (AMD EPYC, Intel Xeon).", "r²SCAN relaxation of the stack in our DFT code, 10 runs (378 atoms): 157 to 323 s each on 16 vCPUs (AMD EPYC, Intel Xeon)."]}